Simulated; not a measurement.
{"formula": "La6Sn2AsTe3", "space_group": "C2/m", "property": "plasma frequency and Fermi velocity", "method": {"name": "r²SCAN+rVV10", "program": "The DFT code and BoltzTraP2 26.3.1", "known_error": "In our tests on 28 metals, its plasma frequencies missed the measured ones by 13% in the median and were mostly too high, most of all in the magnets Fe and FeSn, at 1.7 and 2.6 times the measured."}, "notes": ["BoltzTraP2 interpolated the bands from 144 irreducible k-points. The sums over the Fermi surface are at 300 K, without spin–orbit coupling. The plasma frequency is Drude's, unscreened. All electrons are taken to have one mean free path λ, which isn't calculated. Correlations that make electrons heavier are left out."], "values": {"plasma_frequency_eV": 2.53, "rms_fermi_velocity_1e5_m_per_s": 5.87, "resistivity_times_mean_free_path_1e-16_ohm_m2": 46.4, "lowest_plasma_frequency_eV": 2.21, "highest_plasma_frequency_eV": 2.77, "resistivity_times_mean_free_path_along_best_axis_1e-16_ohm_m2": 39.0, "resistivity_times_mean_free_path_along_worst_axis_1e-16_ohm_m2": 60.6}, "structure": {"cell": {"a": 19.964, "b": 4.561, "c": 9.178, "beta": 103.6}, "sites": [["La", "4i", 0.16, 0, 0.0864], ["La", "4i", 0.1687, 0, 0.5771], ["La", "4i", 0.4978, 0, 0.7668], ["Sn", "4i", 0.3347, 0, 0.6693], ["As", "2a", 0, 0, 0], ["Te", "2c", 0, 0, 0.5], ["Te", "4i", 0.3327, 0, 0.1659]], "relaxed_in": "r²SCAN+rVV10", "starting_structure": "a calculated one from the Alexandria database"}, "ground_state": {"method": "r²SCAN+rVV10", "program": "dft", "energy_above_hull_meV_per_atom": 13, "magnetic_order": "none"}, "notes_on_the_results": {"notes": ["The plasma frequency is 2.77 eV along b, 2.57 at 5° from the normal to the ab plane and 2.21 at 5° from a, with a root mean square of 2.53. On their own k-mesh, these sums have 0.24 states per eV and atom at the Fermi level.", "The resistivity times λ is 39.0 × 10⁻¹⁶ Ω m² along b, 44.4 at 5° from the normal to the ab plane and 60.6 at 5° from a, with a harmonic mean of 46.4."]}, "run_times": {"this_property": ["r²SCAN+rVV10 single point with band energies, 3 runs (12 atoms, 135 k-points): from 20 s (bands at 58 k-points) to 52 s (bands at 320 k-points) on 16 vCPUs (AMD EPYC), summing to 1.7 min.", "BoltzTraP2, band interpolation and Boltzmann transport, 2 runs (12 atoms, 5 bands): 3 s (58 irreducible k-points) and 3 s (144 irreducible k-points) on 4 vCPUs (AMD EPYC).", "Together these used 28 vCPU-minutes."]}}